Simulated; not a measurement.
{"step": "AlFI2* → AlI2* + F*", "face": "RhAl(110)", "about": "Part of a network of reactions for the thermal atomic layer deposition of RhAl on itself. The slab was cut from the crystal at rev-vdW-DF2's lattice (a = 2.990 Å), and is 6.4 Å thick, with its lowest 50% of atoms held and Al and Rh outermost. In rev-vdW-DF2 it had the lowest surface energy of 8 endings of 5 low-index faces that aren't polar, each in its smallest cell, at chemical potentials midway between those of the film's equilibria with its two neighbouring solids. In rev-vdW-DF2's tests of this slab with Cl, CO and an adatom, a finer k-mesh than the energies' moved an energy of adsorption by up to 0.04 eV (2.3%), a wider cell (where the site was the same) by 0.009 eV (0.5%), and more held layers by 0.06 eV (3.7%), where the percentages are of those energies' mean size.", "method": "Plane-wave PAW DFT in our DFT code. rev-vdW-DF2 made the structures and vibrations, from starts that learned potentials proposed, and r²SCAN+rVV10, optB88-vdW and RPBE are single points on those structures. optB88-vdW is close kin to rev-vdW-DF2, so their agreement shows little, and RPBE has no dispersion, so it binds large fragments too weakly. A star marks what is adsorbed. Each fragment is alone in its cell on a clean face, where a film that grows is crowded and rough. Energies are electronic, with no zero-point energy unless they say so. The slab is Al32Rh32, with its lowest 32 atoms held, in a cell of 1.01 nm² by 25 Å, with a dipole correction. Its k-mesh is 2×2 shifted for structures and 3×3 for energies, which are extrapolated from a Gaussian smearing of 0.2 eV. Each energy had a search for lower electronic states. rev-vdW-DF2's also tested for a magnet, and the other methods have spin only where it found one. Wavenumbers are with the slab held still, so by the reduced mass the stretch of a bond to one of its atoms is too low, by up to about half where that atom is much the lighter. Reactants and products are each at their lowest found, and apart, from runs that aren't among those timed here. Free molecules and solids were relaxed in rev-vdW-DF2 too, in cells and meshes of their own, and each method has one cutoff for them and the slab. Atoms count as bonded within 1.22 times the sum of their covalent radii plus 0.1 Å, and hollows of different stacking aren't told apart.", "search": "The learned potential PET-MAD began 36 scans and 80 guesses with the bonds half made, and refined the lowest. Another learned potential climbed from 32 copies of the lowest tops. A second search began from a low pose of AlFI2* that DFT had relaxed, and DFT also tried pulling that apart. DFT tried 2 of the lowest paths, and a lower one may exist. Moves between sites and conformers are taken to be faster than the step. One calculator jumped between all these structures, which is the likely cause of any warning on its trajectory's energy.", "known_errors": ["Against 15 barriers of small molecules on Ru, Rh, Ir and NiAl, derived from measurements (three are those of functionals that match molecular beams, one of them RPBE), the mean absolute error was 0.41 eV (46% of the mean size) in rev-vdW-DF2, 0.50 (55%) in r²SCAN+rVV10, 0.35 (39%) in optB88-vdW and 0.16 (18%) in RPBE. On average rev-vdW-DF2 put the 7 from the gas 0.56 eV (77%) too low, the 5 splittings on the surface 0.29 eV (31%) too low and the 3 recombinations 0.28 eV (22%) too high. In rev-vdW-DF2, 29 differences between them of over 0.2 eV (0.87 on average) were 58% off, and 86% had the right sign. So rev-vdW-DF2 missed our pass mark (0.2 eV and 25%, with differences under 50% off and 85% right in sign). RPBE met it. Trends between faces are barely tested. No measured case had a halogen, a precursor or a large ligand, or was on Mo or a silicide.", "In all 26 whole reactions that were checked against tabulated enthalpies (of metal halides, carbonyls and RuO₄), all four methods put the way from the gaseous precursor to the film too far uphill, by a mean 1.6 to 1.9 eV a molecule (47% to 57% of the mean size). Their spread doesn't show this error, and how it's shared among the steps is unknown.", "A random 162 steps were searched again on PET-MAD alone, about three times as hard and from another seed. In rev-vdW-DF2 its top was over 0.1 eV lower (about 14% of a typical barrier) in 24, and that much higher in 11. Only 10 of the lower ones were converged saddles that lead to the products, and those were at most 0.5 eV lower.", "As a test of the program alone, VASP made r²SCAN+rVV10 single points on the same structures for 1099 steps of smaller fragments without spin. Its barriers differed from our DFT code's by a mean 0.004 eV (0.6% of their mean size), and by at most 0.03."], "outcome": "On the lowest proposed path DFT couldn't converge this step's saddle, so the barrier is only an estimate, which may be too high or too low. The top is no stationary point: DFT relaxed it with its reacting coordinates held where PET-MAD's path was highest, and with springs on any other bond within the adsorbate that was about to part. ", "reaction_energy_eV": {"rev-vdW-DF2": 1.29, "r²SCAN+rVV10": 1.44, "optB88-vdW": 1.14, "RPBE": 0.93, "range": "0.51 eV, 42% of their mean size (0.30 eV without RPBE)", "signs": "agree"}, "in_rev-vdW-DF2": {"apart": {"AlFI2*": "Al to 2 Al and 2 Rh; I to 1 Al and 2 Rh (×2)", "AlI2*": "Al to 2 Al and 1 Rh; I to 1 Rh", "F*": "F to 1 Al"}, "at_the_top": {"bonds_to_the_slab_Å": {"Al1–Rh(s)": [2.35], "F2–Al(s)": [1.74], "I3–Rh(s)": [2.79]}, "own_bonds_Å": {"Al1–I3": 2.74, "Al1–I4": 2.49}, "bader_charge_e": -0.23, "bader_charges_e": {"Al1": 1.81, "F2": -0.9, "I3": -0.47, "I4": -0.68}, "work_function_eV": {"clean": 5.05, "with_it": 5.35}, "d_band_centre_of_the_bonded_atoms_when_clean_eV": -1.61, "largest_move_of_a_slab_atom_Å": 0.22, "wavenumbers_cm-1": "90i 16 21 29 52 81 94 100 135 220 423 495", "structure_Å": "Al1 0.00 0.00 2.18; F2 -2.74 0.30 1.86; I3 1.59 2.17 2.69; I4 -0.38 -1.11 4.37; Rh(s) -0.01 -0.25 -0.16; Al(s) -2.59 -0.26 0.22; Rh(s) 1.70 2.21 -0.10"}}, "notes": ["No barrier was sought between the gas and its adsorbed state."], "doubts": ["Some of these results are doubtful; see the notes after them."], "notes_on_the_results": {"doubts": ["AlFI2* is 0.54 eV higher in rev-vdW-DF2 in the lowest pose found with no bond past the usual limit.", "AlI2* has a pose 0.26 eV lower in rev-vdW-DF2 that counts as broken, though its Al–I distance is only 3.53 Å, so its energy depends on where a bond is taken to end."]}, "run_times": ["a search for a fragment's poses with the learned potential PET-MAD (68 atoms): 443 s on 16 vCPUs (Intel Xeon).", "a search for a step's saddles with the learned potential PET-MAD, 2 runs (68 atoms): 1,184 to 1,649 s each on 16 vCPUs (AMD EPYC).", "rev-vdW-DF2 search for a saddle and its ends in our DFT code, with the learned potential PET-MAD choosing the steps, 3 runs (68 atoms): 308 to 1,600 s each on 16 vCPUs (AMD EPYC, Intel Xeon).", "rev-vdW-DF2 relaxation of a slab in our DFT code (64 atoms): 21 s on 16 vCPUs (AMD EPYC).", "rev-vdW-DF2 single point on a slab in our DFT code, with a search for lower electronic states, 3 runs (64 to 68 atoms): 12 to 933 s each on 16 vCPUs (AMD EPYC, Intel Xeon).", "r²SCAN+rVV10 single point on a slab in our DFT code, with a search for lower electronic states, 2 runs (64 to 68 atoms): 72 to 162 s each on 16 vCPUs (AMD EPYC, Intel Xeon).", "optB88-vdW single point on a slab in our DFT code, with a search for lower electronic states, 2 runs (64 to 68 atoms): 21 to 34 s each on 16 vCPUs (AMD EPYC).", "RPBE single point on a slab in our DFT code, with a search for lower electronic states, 2 runs (64 to 68 atoms): 18 to 20 s each on 16 vCPUs (AMD EPYC).", "searches for saddles and their ends with a learned potential, and not DFT (68 atoms): 26 s on one shared H100.", "rev-vdW-DF2 force constants of an adsorbate by finite differences in our DFT code (68 atoms): 344 s on 16 vCPUs (Intel Xeon)."]}